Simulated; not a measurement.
{"formula": "YbGa4", "space_group": "C2/m", "property": "electron–phonon coupling and superconductivity", "method": {"name": "An attempt at harmonic phonons and their coupling to the electrons by linear response in r²SCAN, without spin–orbit coupling, and then at the isotropic Eliashberg equations, with an assumed μ* of 0.13, the conventional value (arXiv:cond-mat/9604124), which we take at the phonons' root mean square energy", "program": "dft", "known_error": "In our tests, several metals that have been made had an imaginary phonon in PBEsol, and of the 48 that didn't, three had one in r²SCAN."}, "notes": ["The DFT code relaxed the crystal again in r²SCAN, where its volume is the same. Linear response gave its harmonic phonons and their coupling to the electrons, on a mesh that stands for a supercell 18 Å wide. The electrons' smearing of 0.4 eV, with which the phonons were calculated, can hide a weak charge-density wave. For the sums over the Fermi surface, the phonons and their coupling were interpolated onto a much denser mesh.", "r²SCAN treats the f electrons of Yb as ordinary band electrons, which is wrong where they are nearly localised. Their repulsion, which is left out, makes them heavier, and can break pairs or bind them without phonons, so the real heat capacity and transition may be quite different. Spin–orbit coupling is left out, which may matter with Yb.", "The remaining notes are on the crystal's structure and ground state.", "r²SCAN binds trivalent Yb too weakly, by about 0.6 eV for each Yb atom beyond its usual error, and divalent YbCl₂ by 0.4, in our tests against measurement. It also puts Yb's filled 4f levels too high, which narrows the gap of a compound of divalent Yb or closes it."], "caution": "Some of these results are doubtful; see the notes after them.", "structure": {"cell": {"a": 6.074, "b": 6.045, "c": 6.025, "beta": 119.03}, "sites": [["Yb", "2a", 0, 0, 0], ["Ga", "4h", 0, 0.2313, 0.5], ["Ga", "4i", 0.4056, 0, 0.7702]], "relaxed_in": "r²SCAN", "starting_structure": "a measured one from the Crystallography Open Database"}, "values": {"electron_phonon_coupling_lambda": null, "superconducting_temperature_K": null}, "ground_state": {"method": "r²SCAN", "program": "dft", "energy_above_hull_meV_per_atom": 0, "magnetic_order": "none"}, "notes_on_the_results": {"notes": ["No value is given. Its phonons are real at the calculated wavevectors but come out imaginary between them, as they do in a crystal that is nearly unstable, or on a mesh that is too coarse. There were 3 runs, in which the phonons' mesh, the k-points and the Fermi surface's mesh stood for supercells of the following widths. At 12, 36 and 96 Å, some phonons came out imaginary between the calculated wavevectors, and λ was 0.34. At 14, 28 and 113 Å, some phonons came out imaginary between the calculated wavevectors. At 18, 35 and 106 Å, some phonons came out imaginary between the calculated wavevectors, and λ was 0.36. No larger mesh was tried, by our limits on a calculation's memory and time.", "The run's numbers follow all the same. They may be far off.", "Coupling: λ = 0.36, with 0.27 states per eV per atom at r²SCAN's Fermi level. The phonons that couple have a logarithmic mean of 7.0 meV and a root mean square of 12.0 meV, so λ⟨ω²⟩ = 52 meV². That product goes inversely as the mass of the atoms that move, so it weighs light atoms most, and compares the strength of scattering only between crystals of like masses. The highest phonon is 32.6 meV.", "Phonons under 7.1 meV give half of λ. By wavevector, the 19% of the zone that couples most strongly gives half. The three lowest of the 15 branches give 47%. By the atoms that move, Yb gives 0.11 and Ga gives 0.25.", "Transition: the isotropic Eliashberg equations give none down to 0.1 K with an assumed repulsion of μ* = 0.13, and 0.14 K with 0.10. The anisotropic equations, which let the gap vary over the Fermi surface as it can in a clean crystal, and follow the density of states away from the Fermi level, give 0.13 K.", "The coupling makes the electrons 1 + λ = 1.36 times as heavy, and with that their heat capacity over the temperature is γ = 4.29 mJ/(mol K²) per formula unit. The bands alone give a plasma energy of E = 3.2 eV and a Fermi speed of v = 0.53 × 10⁶ m/s, in the mean over directions. With no isotropic transition, no gap, penetration depth or coherence length is given.", "With an eighth of the points on the mesh for the Fermi surface, λ comes out within 1%. The full mesh's density of states is within 3% of the converged one. These numbers are from the run at 18, 35 and 106 Å. At q = (0, 1, 0), q = (0.5, 0.5, 0), q = (0.5, 0.5, −0.5) and q = (1, 0, −0.5) in the reciprocal axes of the cell that is given, where a distortion would double the primitive cell, the phonons are merely interpolated, so an instability there could be missed. The usual correction of the interpolated phonons, from a finer mesh of k-points, couldn't be had, so they are interpolated plainly, which can put λ a fifth or more off.", "The remaining notes are on the crystal's structure and ground state.", "Spin–orbit coupling takes the ground state's density of states at the Fermi level from 0.24 to 0.37 per eV per atom."]}, "run_times": {"this_property": ["r²SCAN single point (5 atoms, 96 k-points): 6 s on 4 vCPUs (Intel Xeon).", "r²SCAN relaxation, 2 runs (5 atoms): 5 s (384 k-points, 4 steps) and 16 s (896 k-points, 5 steps) on 16 vCPUs (AMD EPYC).", "r²SCAN DFPT electron–phonon coupling with its ground state, Boltzmann resistivity and Eliashberg equations, 2 runs (5 atoms): 35 min (486 k-points, 18-point q-mesh, 9,216-point fine k- and q-mesh) and 99 min (360 k-points, 45-point q-mesh, 9,720-point fine k- and q-mesh) on 60 vCPUs (Intel Xeon).", "r²SCAN DFPT electron–phonon coupling with its ground state, Boltzmann resistivity and Eliashberg equations, completed despite an imaginary phonon (5 atoms, 240 k-points, 30-point q-mesh, 15,360-point fine k- and q-mesh): 4.4 h on 60 vCPUs (Intel Xeon).", "Together these used 396 vCPU-hours."]}}